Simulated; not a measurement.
{"formula": "Ag2HP3O9", "space_group": "P-1", "property": "relaxed structure and formation energy", "method": {"name": "r²SCAN", "program": "dft", "known_error": "On oxides and halides in our tests, it missed measured formation enthalpies by 0.07 eV per atom and volumes by 1% on average. Its competing phases and elements may have used any of our builds. Put on one zero, their energies agreed within 0.13 meV per atom in nine of ten, but about one magnetic run in fifty ended in another state."}, "notes": ["The hull is built from a list of measured and predicted phases of these elements, in the same method. Most of those were relaxed by a learned potential and then loosely by DFT, which in a few left the potential's cell as it was.", "In our tests the cohesive energies of 22 transition metals missed by 0.4 eV per atom on average, and a compound carries its elements' errors in proportion.", "A label such as Ag1 counts that element's sites, in the structure's order.", "The formation energy is relative to fcc Ag, H₂ molecules, black P (measured enthalpies usually start from red P or else from white P, which lies higher) and O₂ molecules.", "Our list of phases has no other structure of this formula, so none was compared.", "r²SCAN puts Cu's and Ag's filled d levels too high, so such a compound's gap is typically 0.8 to 1.5 eV too narrow, and can close."], "caution": "Some of these results are doubtful; see the notes after them.", "values": {"formation_energy_eV_per_atom": -1.758, "energy_above_hull_meV_per_atom": 7, "cohesive_energy_eV_per_atom": 4.68, "band_gap_eV": 2.6, "gap_is_direct": false, "least_direct_gap_eV": 2.63, "density_g_per_cm3": 4.12, "volume_Å3_per_atom": 12.18, "magnetic_order": "none", "dimensions_of_bonding": 3, "is_polar": false, "nearest_neighbours_Å": {"H–O": 1.04, "P–O": 1.48, "Ag–O": 2.34}, "neighbours": {"Ag1 and Ag2": "6 O at 2.34 to 2.88 Å and 3 Ag at 2.90 to 3.13 Å", "H": "1 O at 1.04 Å, facing 1 O at 1.47 Å (O–H···O 175°)", "P1, P2 and P3": "4 O at 1.48 to 1.63 Å", "O1": "1 P at 1.48 Å and 3 Ag (1 at 2.37, 1 at 2.50 and 1 at 2.88 Å)", "O2, O4 and O8": "2 P at 1.57 to 1.63 Å (133 to 136° apart)", "O3": "1 H at 1.04 Å, 1 P at 1.54 Å and 1 Ag at 2.64 Å (P–O–Ag 132°)", "O5 and O6": "1 P at 1.48 to 1.49 Å and 2 Ag at 2.34 to 2.48 Å", "O7": "1 P at 1.49 Å and 3 Ag (1 at 2.49, 1 at 2.54 and 1 at 2.63 Å)", "O9": "1 H at 1.47 Å (bonded to another atom), 1 P at 1.49 Å and 1 Ag at 2.52 Å (P–O–Ag 144°)"}, "lowest_mixture_of_other_formulas": [{"formula": "AgPO3", "space_group": "P2_1/c", "share_of_atoms": 0.667, "formation_energy_eV_per_atom": -1.708, "structure_is_from": "the Materials Project"}, {"formula": "HPO3", "space_group": "Pbcm", "share_of_atoms": 0.333, "formation_energy_eV_per_atom": -1.88, "structure_is_from": "our own calculations"}], "energy_above_that_mixture_meV_per_atom": 7}, "structure": {"cell": {"a": 6.727, "b": 7.313, "c": 7.587, "alpha": 88.92, "beta": 101.54, "gamma": 88.13}, "sites": [["Ag", "2i", 0.0605, 0.1198, 0.3673], ["Ag", "2i", 0.3952, 0.8681, 0.6107], ["H", "2i", 0.2958, 0.4434, 0.2641], ["P", "2i", 0.0381, 0.6347, 0.2467], ["P", "2i", 0.2718, 0.8782, 0.058], ["P", "2i", 0.3971, 0.3578, 0.7361], ["O", "2i", 0.0949, 0.7288, 0.4197], ["O", "2i", 0.0874, 0.7478, 0.0824], ["O", "2i", 0.138, 0.4426, 0.2415], ["O", "2i", 0.1943, 0.3993, 0.8147], ["O", "2i", 0.228, 0.9375, 0.8656], ["O", "2i", 0.2991, 0.0155, 0.2027], ["O", "2i", 0.3574, 0.2276, 0.5859], ["O", "2i", 0.4638, 0.7369, 0.0874], ["O", "2i", 0.4834, 0.539, 0.7074]], "relaxed_in": "r²SCAN", "before_relaxation": {"source": "a guess, made by putting other elements into another crystal's structure, and relaxing or resizing it with learned potentials", "space_group": "P-1", "cell": {"a": 6.733, "b": 7.363, "c": 7.977, "alpha": 91.9, "beta": 101.97, "gamma": 90.13}, "sites": [["Ag", "2i", 0.0677, 0.1406, 0.3397], ["Ag", "2i", 0.4048, 0.8484, 0.6278], ["H", "2i", 0.3041, 0.4762, 0.3068], ["P", "2i", 0.0424, 0.6618, 0.2663], ["P", "2i", 0.279, 0.8638, 0.0588], ["P", "2i", 0.3953, 0.3417, 0.7259], ["O", "2i", 0.0893, 0.7981, 0.4104], ["O", "2i", 0.0976, 0.731, 0.0962], ["O", "2i", 0.1451, 0.4755, 0.2999], ["O", "2i", 0.1891, 0.3884, 0.7916], ["O", "2i", 0.2327, 0.8886, 0.8713], ["O", "2i", 0.305, 0.0222, 0.1817], ["O", "2i", 0.3604, 0.1991, 0.5861], ["O", "2i", 0.4732, 0.7334, 0.1001], ["O", "2i", 0.4859, 0.5205, 0.6953]]}}, "notes_on_the_results": {"notes": ["DFT reaches this structure both by itself and after a learned potential has taken the relaxation's first steps. No distortion of lower symmetry was looked for, except any that an order of spins or orbitals brings, so the crystal may be unstable against one.", "The crystal's relaxation moved far from the starting structure.", "Through its 6 O, each Ag shares edges with 4 Ag, and corners with 6 P. Through its 4 O, each P shares corners with 4 Ag and 2 P (P–O–P 133 to 136°).", "No moments survive from a start with parallel spins.", "The band gap is indirect, from the zone-boundary point k = (0, 0.5, 0.5) to Γ. The least direct gap lies at Γ. Here k is in the reciprocal axes of the conventional cell."]}, "run_times": {"relaxation_and_ground_state": ["The learned potential PET-MAD, first guess at the structure, which DFT may not use (30 atoms): 16 s on 4 vCPUs (Intel Xeon).", "r²SCAN single point, 3 runs (30 atoms): from 11 s (30 k-points, spin-polarised) to 13 s (120 k-points) on 16 vCPUs (Intel Xeon), summing to 37 s.", "r²SCAN relaxation, 3 runs (30 atoms): from 10 s (3×3×3 k-mesh, 2 steps) to 40 s (3×3×3 k-mesh, 15 steps) on 16 vCPUs (Intel Xeon), summing to 83 s.", "r²SCAN single point with band energies, 2 runs (30 atoms, 24 k-points): 11 s (bands at 29 k-points) and 35 s (bands at 105 k-points) on 16 vCPUs (Intel Xeon).", "Together these used 45 vCPU-minutes."]}}